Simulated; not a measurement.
{"material": "amorphous SiO₂/largely crystalline HfO₂ with an oxide layer of 75% Li and 25% Ba", "family": "dipole layers between amorphous silica and largely crystalline hafnia", "design": {"dopant": "Li", "codopant": "Ba", "share": 25}, "added_cations_1e14_per_cm2": {"Ba": 1.81, "Li": 5.44}, "method": "Learned potentials made this structure. NEP89 quenched the two films, and PET-MAD relaxed them, and then, with every mass set to 25 u, melted the middle of the stack at 5000 K, held it at 3200 K for 4.5 ps, cooled it to 1400 K in 9 ps and then to 100 K, and relaxed it. r²SCAN at 500 eV (PAW, Γ point, dipole correction) then relaxed it for up to 12 steps, towards 0.12 eV/Å. Atoms tagged 0 stayed where the potentials put them, and those tagged 2 moved as one body. The undoped stacks' and crystalline oxides' values were calculated beforehand in the DFT code, with the same PAW files. A threshold shift is the vacuum step of a blank, which is the same stack with a layer of HfO₂, less this stack's.", "check_against_measurements": "This method missed its check: for six elements, differences between mean shifts were 0.32 V off, where 0.25 was allowed and predicting no change gives 0.44. That supports a large change's direction, and not its size. The other quantities are unchecked. No measured shift was compared for Ba. No measured shift was compared for Li.", "limits": "There is no silicon channel, gate metal or fixed charge, and the layer was put at the interface by hand. The potentials have no explicit long-range electrostatics. PET-MAD's energies favour large dipoles more than r²SCAN's do, so it probably exaggerates differences between layers. The slab's free faces can set its gap. The melt's height is fixed by an assumed volume for each oxide, which the added thickness mostly repeats.", "note": "This is one small glass. Its step scatters from glass to glass by 0.6 to 1.2 V, depending on the layer, so only the mean of many is a prediction. A state's shares are as the DFT code divides it among the atoms, and another division would give other shares.", "zero_of_the_shifts": "The blank only adds HfO₂ to HfO₂, which should shift nothing, yet its vacuum step lies 0.26 ± 0.05 V from that of the stack with no layer, for an unknown cause. So the zero of these shifts is unsure by about that much, and those from the blank were mostly more negative than the measured ones.", "threshold_shift_of_all_cells_V": {"mean": -1.077, "standard_error": 0.077, "cells": 126, "mean_from_the_stack_with_no_layer": -0.805}, "r2SCAN": {"vacuum_step_hafnia_less_silica_eV": 1.574, "slab_gap_eV": 2.525, "highest_filled_state_shares": {"O": 0.95, "Si": 0.0, "Hf": 0.05, "Li": 0.0, "Ba": 0.0}, "lowest_empty_state_shares": {"O": 0.59, "Si": 0.4, "Hf": 0.0, "Li": 0.01, "Ba": 0.0}, "threshold_shift_V": -2.629, "largest_force_left_eV_per_angstrom": 0.096, "dopants": {"Ba": {"effective_coordination_number": 5.28, "oxygen_bond_angstrom": 2.63, "share_of_its_oxygens_on_Si": 0.55, "share_of_its_oxygens_on_Hf": 0.45}, "Li": {"effective_coordination_number": 2.77, "oxygen_bond_angstrom": 1.879, "share_of_its_oxygens_on_Si": 0.47, "share_of_its_oxygens_on_Hf": 0.53}}, "Si_O_Si_bridges": 46, "oxygens_on_one_Si": 4, "O_O_bonds": 0}, "structure_from_the_learned_potentials": {"cell_angstrom": [10.5, 10.5, 28.0], "elements": "O Si O O O Si Si Si Si O O Si O O Si O O Si O O O Si O O O O O Si Si Si O O O O O Si O Si O Si O O O Si Si O O O Si Si O O Si O Si O O O O O O Si O O Si O O O O O O Si Hf O O Hf O Hf O Hf O O Hf O Hf O O O O O Hf Hf Hf O O Hf O O O Hf O Hf O Hf O O O O Hf Hf Hf Hf O Hf O O O Hf O O O O O Hf O Hf O O O O Hf O O O O Hf O O O O O Hf O O Li O Li Li Ba Li O Ba O Li O Li O", "tags": "0001011010000111101011011110001101000101110000011001111010000110010101112222112111222211111122212211222211112211122221122121221111122111212222111111111111111", "positions_angstrom": [[9.705, 2.914, 5.267], [5.353, 4.503, 6.677], [2.316, 9.972, 5.791], [6.236, 3.689, 10.588], [0.91, 6.389, 7.607], [10.349, 5.77, 10.752], [5.231, 0.014, 11.67], [0.956, 6.766, 6.008], [2.001, 7.046, 11.676], [6.154, 0.969, 7.873], [7.594, 1.298, 5.705], [10.492, 2.656, 8.417], [0.578, 3.699, 7.321], [7.706, 8.39, 10.577], [4.993, 2.68, 10.892], [2.316, 7.265, 10.098], [1.933, 10.098, 10.418], [9.18, 1.547, 6.043], [5.254, 10.084, 10.077], [6.654, 5.392, 6.298], [1.353, 3.26, 11.976], [2.228, 9.953, 12.061], [1.204, 1.643, 8.795], [1.2, 0.165, 13.016], [7.917, 7.752, 13.327], [5.517, 1.598, 11.948], [0.374, 6.902, 11.768], [7.882, 5.614, 7.304], [3.874, 9.891, 6.328], [2.011, 6.292, 8.793], [2.611, 5.698, 12.319], [6.444, 6.233, 9.985], [5.508, 2.968, 6.16], [2.359, 8.36, 12.488], [10.183, 0.298, 5.694], [0.75, 9.684, 6.257], [4.953, 0.424, 5.625], [7.776, 7.117, 9.615], [9.308, 1.839, 7.642], [2.716, 4.076, 12.512], [9.948, 0.136, 9.987], [3.841, 3.63, 11.445], [0.666, 5.363, 5.185], [6.073, 1.426, 6.307], [3.725, 6.947, 6.49], [9.153, 5.271, 6.459], [5.13, 4.514, 8.298], [1.084, 5.225, 9.762], [10.351, 3.164, 11.405], [10.303, 4.247, 6.0], [4.221, 5.457, 6.033], [9.946, 3.145, 9.825], [0.908, 0.091, 9.281], [7.608, 1.036, 10.46], [6.324, 4.727, 9.391], [3.804, 10.355, 7.892], [9.606, 1.912, 12.078], [2.442, 7.147, 5.554], [4.506, 8.368, 6.253], [0.769, 9.697, 7.89], [0.193, 8.203, 5.791], [7.655, 8.817, 12.189], [6.22, 9.531, 12.454], [7.91, 7.113, 7.954], [4.909, 0.551, 8.842], [8.827, 9.973, 12.3], [7.689, 4.542, 8.525], [4.452, 1.957, 9.526], [3.37, 6.848, 8.087], [3.749, 10.427, 12.258], [9.154, 6.353, 9.913], [8.935, 0.667, 11.18], [0.913, 6.518, 22.377], [0.904, 2.515, 20.808], [0.912, 5.041, 20.993], [4.411, 1.264, 22.389], [9.459, 4.057, 15.354], [2.718, 10.151, 17.613], [2.662, 5.367, 22.809], [0.903, 2.234, 18.672], [4.188, 3.555, 17.081], [2.717, 8.914, 19.191], [6.16, 3.927, 21.283], [6.162, 0.115, 22.815], [0.909, 1.26, 22.388], [7.908, 10.294, 20.994], [1.112, 8.807, 17.214], [2.628, 6.38, 18.964], [0.94, 6.105, 16.967], [9.645, 6.343, 18.777], [6.135, 4.855, 17.291], [4.405, 2.297, 18.657], [7.911, 6.516, 22.379], [4.407, 7.764, 20.801], [0.911, 10.296, 20.987], [9.66, 4.784, 17.242], [2.659, 2.557, 22.763], [7.906, 2.517, 20.803], [6.167, 1.118, 18.97], [9.656, 10.078, 17.256], [6.163, 7.807, 22.756], [7.91, 1.265, 22.387], [4.412, 10.292, 21.0], [2.661, 3.925, 21.287], [1.037, 3.554, 17.139], [7.73, 8.819, 17.08], [2.662, 3.675, 19.169], [7.862, 0.842, 17.014], [6.16, 9.178, 21.285], [9.66, 9.181, 21.273], [6.13, 10.163, 17.576], [2.641, 4.929, 17.546], [4.421, 0.835, 17.116], [4.411, 6.511, 22.384], [2.654, 7.81, 22.754], [9.653, 2.561, 22.765], [7.906, 7.766, 20.794], [0.871, 7.44, 18.672], [1.001, 0.809, 17.024], [9.662, 5.372, 22.807], [4.41, 5.04, 20.994], [6.256, 4.181, 15.396], [9.661, 7.812, 22.744], [4.432, 7.464, 18.655], [4.407, 2.513, 20.804], [2.659, 9.178, 21.279], [5.998, 3.672, 19.079], [9.792, 9.416, 15.379], [9.764, 3.628, 19.098], [9.693, 1.092, 18.801], [7.915, 7.43, 18.573], [9.662, 0.117, 22.805], [6.161, 5.365, 22.807], [9.642, 8.879, 18.99], [6.149, 8.921, 19.161], [7.96, 2.156, 18.737], [2.656, 0.115, 22.808], [6.188, 6.4, 18.819], [7.91, 5.044, 20.992], [0.913, 7.766, 20.79], [6.158, 2.558, 22.758], [9.659, 3.929, 21.288], [7.916, 6.069, 16.907], [2.664, 1.129, 18.984], [7.776, 2.938, 15.754], [9.724, 4.626, 11.762], [0.597, 7.976, 15.687], [8.183, 8.501, 15.171], [7.85, 5.272, 13.814], [4.509, 3.538, 15.14], [7.894, 3.59, 17.423], [0.872, 2.245, 14.744], [4.419, 8.873, 17.192], [10.202, 9.777, 13.624], [4.344, 6.051, 17.112], [7.927, 0.875, 8.752], [2.97, 3.657, 14.016]]}, "structure_after_r2SCAN": {"cell_angstrom": [10.5, 10.5, 28.0], "elements": "O Si O O O Si Si Si Si O O Si O O Si O O Si O O O Si O O O O O Si Si Si O O O O O Si O Si O Si O O O Si Si O O O Si Si O O Si O Si O O O O O O Si O O Si O O O O O O Si Hf O O Hf O Hf O Hf O O Hf O Hf O O O O O Hf Hf Hf O O Hf O O O Hf O Hf O Hf O O O O Hf Hf Hf Hf O Hf O O O Hf O O O O O Hf O Hf O O O O Hf O O O O Hf O O O O O Hf O O Li O Li Li Ba Li O Ba O Li O Li O", "tags": "0001011010000111101011011110001101000101110000011001111010000110010101112222112111222211111122212211222211112211122221122121221111122111212222111111111111111", "positions_angstrom": [[9.705, 2.914, 5.267], [5.353, 4.503, 6.677], [2.316, 9.972, 5.791], [6.228, 3.678, 10.583], [0.91, 6.389, 7.607], [10.333, 5.84, 10.787], [5.144, 0.024, 11.676], [0.956, 6.766, 6.008], [2.123, 6.909, 11.723], [6.154, 0.969, 7.873], [7.594, 1.298, 5.705], [10.492, 2.656, 8.417], [0.578, 3.699, 7.321], [7.531, 8.528, 10.385], [4.983, 2.678, 10.894], [2.514, 7.05, 10.159], [2.03, 9.952, 10.252], [9.18, 1.547, 6.043], [5.192, 10.086, 10.086], [6.654, 5.392, 6.298], [1.346, 3.161, 11.852], [2.25, 9.77, 11.9], [1.204, 1.643, 8.795], [0.983, -0.261, 12.682], [7.787, 7.537, 12.941], [5.513, 1.587, 11.942], [0.478, 6.961, 11.761], [7.882, 5.614, 7.304], [3.874, 9.891, 6.328], [2.011, 6.292, 8.793], [2.532, 5.551, 12.468], [6.419, 6.234, 9.96], [5.508, 2.968, 6.16], [2.665, 8.246, 12.38], [10.183, 0.298, 5.694], [0.75, 9.684, 6.257], [4.953, 0.424, 5.625], [7.722, 7.158, 9.603], [9.308, 1.839, 7.642], [2.663, 3.918, 12.543], [9.983, 0.106, 10.003], [3.834, 3.618, 11.459], [0.666, 5.363, 5.185], [6.073, 1.426, 6.307], [3.725, 6.947, 6.49], [9.153, 5.271, 6.459], [5.13, 4.514, 8.298], [0.986, 5.282, 9.728], [10.314, 3.164, 11.385], [10.303, 4.247, 6.0], [4.221, 5.457, 6.033], [9.911, 3.153, 9.799], [0.923, 0.079, 9.273], [7.619, 1.047, 10.406], [6.321, 4.722, 9.397], [3.804, 10.355, 7.892], [9.574, 1.892, 12.029], [2.442, 7.147, 5.554], [4.506, 8.368, 6.253], [0.769, 9.697, 7.89], [0.193, 8.203, 5.791], [7.511, 8.788, 12.036], [6.102, 9.504, 12.442], [7.91, 7.113, 7.954], [4.909, 0.551, 8.842], [8.7, 9.918, 12.237], [7.689, 4.542, 8.525], [4.453, 1.963, 9.514], [3.37, 6.848, 8.087], [3.63, 10.544, 12.22], [9.102, 6.478, 10.037], [8.917, 0.633, 11.16], [0.912, 5.614, 21.909], [0.904, 1.612, 20.341], [0.912, 4.138, 20.525], [4.41, 0.36, 21.921], [9.457, 3.407, 14.878], [2.72, 9.292, 17.153], [2.662, 4.464, 22.341], [0.903, 1.367, 18.234], [4.24, 2.706, 16.647], [2.724, 8.02, 18.713], [6.16, 3.024, 20.815], [6.162, -0.788, 22.347], [0.908, 0.357, 21.92], [7.908, 9.391, 20.526], [1.11, 7.969, 16.78], [2.623, 5.492, 18.483], [0.929, 5.288, 16.487], [9.643, 5.478, 18.327], [6.116, 3.984, 16.892], [4.404, 1.411, 18.206], [7.911, 5.613, 21.911], [4.407, 6.861, 20.333], [0.91, 9.392, 20.519], [9.646, 3.957, 16.844], [2.659, 1.654, 22.295], [7.905, 1.614, 20.335], [6.165, 0.234, 18.51], [9.695, 9.23, 16.839], [6.163, 6.904, 22.289], [7.91, 0.362, 21.919], [4.411, 9.389, 20.532], [2.66, 3.022, 20.819], [0.989, 2.741, 16.732], [7.713, 7.954, 16.606], [2.669, 2.791, 18.679], [7.879, -0.044, 16.57], [6.16, 8.275, 20.817], [9.659, 8.278, 20.805], [6.127, 9.299, 17.119], [2.648, 4.077, 17.056], [4.418, -0.018, 16.653], [4.411, 5.608, 21.916], [2.654, 6.906, 22.286], [9.653, 1.658, 22.297], [7.906, 6.863, 20.326], [0.88, 6.577, 18.218], [0.999, -0.014, 16.564], [9.661, 4.469, 22.339], [4.41, 4.137, 20.526], [6.24, 3.478, 14.92], [9.661, 6.909, 22.276], [4.423, 6.599, 18.186], [4.407, 1.61, 20.336], [2.659, 8.275, 20.811], [6.035, 2.767, 18.623], [9.844, 8.553, 14.955], [9.724, 2.744, 18.64], [9.698, 0.223, 18.355], [7.9, 6.585, 18.121], [9.662, -0.786, 22.337], [6.16, 4.462, 22.339], [9.635, 8.002, 18.529], [6.153, 8.025, 18.683], [7.951, 1.294, 18.254], [2.656, -0.788, 22.34], [6.183, 5.511, 18.356], [7.91, 4.141, 20.524], [0.912, 6.863, 20.322], [6.157, 1.655, 22.29], [9.658, 3.026, 20.82], [7.908, 5.236, 16.462], [2.661, 0.244, 18.528], [7.776, 2.307, 15.143], [9.759, 4.65, 11.755], [0.575, 7.032, 15.321], [8.139, 8.024, 14.772], [7.772, 4.99, 13.794], [4.533, 2.812, 14.769], [7.89, 2.721, 16.905], [0.814, 1.642, 14.438], [4.416, 8.013, 16.727], [10.169, 9.041, 13.242], [4.346, 5.205, 16.641], [7.93, 0.873, 8.722], [2.876, 3.352, 13.993]]}, "run_times": ["melt and quench of 2 cells with the learned potential PET-MAD, 64 runs (157 atoms): 1,957 to 4,808 s each on 4 vCPUs (AMD EPYC, Intel Xeon).", "r²SCAN relaxation, 126 runs (157 atoms): 85 to 944 s each on 16 vCPUs (AMD EPYC, Intel Xeon).", "HSE06 single point, 4 runs (157 atoms): 383 to 562 s each on 16 vCPUs (AMD EPYC)."]}